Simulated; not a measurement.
{"formula": "SiP2O7", "space_group": "P6_3/m", "property": "lattice thermal conductivity", "of": {"temperature_K": 300}, "method": {"name": "harmonic phonons by finite displacements in r²SCAN", "program": "Our DFT code for the forces and phonopy 4.13 for the interpolation, with our own scripts for the force constants and sums", "known_error": "In our tests of r²SCAN, 11 of 136 crystals with a measured structure had an imaginary mode, and in 7 crystals whose lowest mode was at 20i to 73i cm⁻¹, VASP's lay within 9 cm⁻¹ of it."}, "notes": ["The remaining notes are on the crystal's structure and ground state.", "A real form can lie above another if it is made at high pressure or temperature. DFT can also misrank two forms, as r²SCAN puts rutile above anatase, and hcp Co above bcc.", "The gap in r²SCAN is typically 20 to 30% too narrow, by our tests."], "caution": "Some of these results are doubtful; see the notes after them.", "values": {"conductivity_W_per_m_K": null}, "structure": {"cell": {"a": 4.718, "c": 12.032}, "sites": [["Si", "2b", 0, 0, 0], ["P", "4f", "1/3", "2/3", 0.12], ["O", "2c", "1/3", "2/3", 0.25], ["O", "12i", 0.0637, 0.3298, 0.086]], "relaxed_in": "r²SCAN", "starting_structure": "a measured one from the Crystallography Open Database"}, "ground_state": {"method": "r²SCAN", "program": "our DFT code", "energy_above_hull_meV_per_atom": 6, "magnetic_order": "none"}, "notes_on_the_results": {"notes": ["No conductivity was calculated, since the Boltzmann equation needs every phonon to be real.", "There are imaginary modes at 1 of the 5 wavevectors that were calculated. The lowest calculated mode is 37i cm⁻¹ at K. It has 83% of its kinetic energy on O and 11% on Si. O moves furthest. So the crystal would distort at 0 K, unless zero-point motion prevents it. Heat can make such a structure stable, which harmonic phonons can't show.", "The remaining notes are on the crystal's structure and ground state.", "The crystal's relaxation began in space group P6_3 with 20 atoms in the primitive cell, and ended within 0.03 Å of the higher symmetry of space group P6_3/m.", "The crystal lies 6 meV per atom above another structure of this formula, a measured one (COD 8103663) in space group P2_1/c."]}, "run_times": {"this_property": ["Our DFT code, r²SCAN single point, 2 runs (20 atoms): 9 s (54 k-points) and 10 s (72 k-points) on 4 vCPUs (AMD EPYC).", "Our DFT code, r²SCAN single point, 61 runs: from 8 s (20 atoms, 72 k-points) to 25 s (60 atoms, 18 k-points) on 16 vCPUs (AMD EPYC), summing to 15 min.", "Our DFT code, r²SCAN DFPT permittivity and Born charges with their ground state (20 atoms, 50 k-points, further k-points of its own for the field's response): 9 s on 16 vCPUs (AMD EPYC).", "phonopy, phonon spectrum and thermal properties from given force constants (20 atoms): 6 s on 4 vCPUs (AMD EPYC).", "phonopy, phonon density of states from given force constants (20 atoms): 4 s on 4 vCPUs (AMD EPYC).", "Together these used 4.1 vCPU-hours."]}}